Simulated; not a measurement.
{"formula": "La3Ta2N6", "space_group": "I4/mmm", "property": "core-level shift in X-ray photoemission", "of": {"line": "La 3d", "reference": "fcc lanthanum, in space group 225"}, "method": {"name": "r²SCAN without spin–orbit coupling, with a core electron lifted to the Fermi level on one atom in a supercell of 88 atoms, and the valence electrons relaxed (ΔSCF). Our own script subtracts the reference crystal's result", "program": "VASP 6.6.1", "known_error": "We have set no line of La against a measurement, and it may miss by more than other elements' did. In our tests on 43 lines of metals it missed the measured shifts by 0.3 eV on average, and Pd's and Pt's in intermetallics were about 0.6 too high."}, "notes": ["A real line of La is often split, since a hole can change the filling of the f shell or couple to it, and this gives only one energy for it. The shell needn't screen the hole here as it does in the reference, which can itself shift the line by 1 eV or more. In our tests, a second code's shift was 0.7 eV lower than VASP's for La in LaN, and 1.2 for Ce in CeO₂.", "The sites of La are numbered as the structure lists them, and a value without a site is the mean over its atoms.", "A positive shift is a higher binding energy than the reference's. The initial-state part is from the level's depth in the ground state, and the screening part is positive where the hole is screened less well than in the reference. Satellites, vibrations and surfaces are left out.", "The level's depth is from the crystal's own cell, and the screening part from two runs of the supercell with the same settings, with the hole and without. There the hole's atom is a species of its own, and the others may have softer PAW files.", "The reference was calculated at its structure as relaxed in r²SCAN."], "values": {"binding_energy_shift_eV": 0.28, "initial_state_part_eV": -0.26, "screening_part_eV": 0.54, "binding_energy_shift_by_site_eV": {"La1": 0.42, "La2": 0.21}, "initial_state_part_by_site_eV": {"La1": -0.7, "La2": -0.03}, "screening_part_by_site_eV": {"La1": 1.12, "La2": 0.25}, "counted_from": "the Fermi level", "reference_counted_from": "the Fermi level"}, "structure": {"cell": {"a": 4.07, "c": 20.177}, "sites": [["La", "2a", 0, 0, 0], ["La", "4e", 0, 0, 0.1805], ["Ta", "4e", 0, 0, 0.3988], ["N", "4e", 0, 0, 0.3024], ["N", "8g", 0, 0.5, 0.0861]], "relaxed_in": "r²SCAN", "starting_structure": "a measured one from the Crystallography Open Database"}, "ground_state": {"method": "r²SCAN", "program": "our DFT code", "energy_above_hull_meV_per_atom": 0, "magnetic_order": "none"}, "notes_on_the_results": {"notes": ["Only the shift is given, since we have no measured line of the reference to set a scale."]}, "run_times": {"this_property": ["VASP, r²SCAN ground state with its core levels, 2 runs: 25 s (1 atom, 18×18×18 k-mesh) and 2.5 min (11 atoms, 576 k-points) on 16 vCPUs (AMD EPYC).", "VASP, r²SCAN ΔSCF core-level binding energy from a ground state and a core-hole run, 3 runs: from 32 min (27 atoms, 3×3×3 k-mesh) to 3.7 h (88 atoms, 25 k-points) on 16 vCPUs (AMD EPYC), summing to 5.8 h.", "Together these used 93 vCPU-hours.", "Its runs, timed or not, include those on its reference."]}}